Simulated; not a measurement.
{"fragment": "cyclo[CH(Si)CHCHCHCH]", "formula": "SiC5H5", "face": "Ti₅Si₃(0001)", "about": "Part of a network of reactions for the thermal atomic layer deposition of Ti5Si3 on itself. The slab was cut from the crystal at rev-vdW-DF2's lattice (a = 7.444, c = 5.105 Å), and is 7.7 Å thick, with its lowest 53% of atoms held and Si and Ti outermost. In rev-vdW-DF2 it had the lowest surface energy of 13 endings of 3 low-index faces that aren't polar, each in its smallest cell, at chemical potentials midway between those of the film's equilibria with its two neighbouring solids. It's a magnet in rev-vdW-DF2, with up to 0.3 μB on an atom, and the learned potentials that proposed its structures take no spin. In rev-vdW-DF2's tests of this slab with Cl, CO and an adatom, a finer k-mesh than the energies' moved an energy of adsorption by up to 0.005 eV (0.2%), and more held layers by 0.08 eV (3.8%), where the percentages are of those energies' mean size. The moments lie in the slab's held underside, and the calculated crystal has none. They vary by a few μB a cell with the method and the k-mesh, at little cost in energy. r²SCAN+rVV10 would make the clean slab a stronger magnet, and 10 meV an atom lower than without spin, but that state isn't used.", "method": "Plane-wave PAW DFT. rev-vdW-DF2 made the structures and vibrations, from starts that learned potentials proposed, and r²SCAN+rVV10, optB88-vdW and RPBE are single points on those structures. optB88-vdW is close kin to rev-vdW-DF2, so their agreement shows little, and RPBE has no dispersion, so it binds large fragments too weakly. A star marks what is adsorbed. Each fragment is alone in its cell on a clean face, where a film that grows is crowded and rough. Energies are electronic, with no zero-point energy unless they say so. The slab is Ti54Si36, with its lowest 48 atoms held, in a cell of 1.44 nm² by 25 Å, with a dipole correction. Its k-mesh is 2×2 shifted for structures and 3×3 shifted for energies, which are extrapolated from a Gaussian smearing of 0.2 eV. Each energy had a search for lower electronic states. rev-vdW-DF2's also tested for a magnet, and the other methods have spin only where it found one. Free molecules and solids were relaxed in rev-vdW-DF2 too, in cells and meshes of their own, and each method has one cutoff for them and the slab. Atoms count as bonded within 1.22 times the sum of their covalent radii plus 0.1 Å, and hollows of different stacking aren't told apart. Wavenumbers are with the slab held still, so by the reduced mass the stretch of a bond to one of its atoms is too low, by up to about half where that atom is much the lighter.", "search": "The learned potential PET-MAD relaxed 112 starts, which were made by docking it at random sites. It then tried 96 changes to the lowest. Another learned potential relaxed 144 more starts. DFT relaxed 5 of the proposed structures.", "known_errors": ["Against 9 binding energies of H, O and small molecules on Ru, Rh and Ir, derived from measurements, the mean absolute error was 0.33 eV (29% of the mean size) in rev-vdW-DF2, 0.49 (43%) in r²SCAN+rVV10, 0.33 (29%) in optB88-vdW and 0.29 (25%) in RPBE. In rev-vdW-DF2, all of them were too strong. RPBE's error is mostly that of NH₃ and two alkanes, which it binds too weakly or not at all. In rev-vdW-DF2, 7 differences between them of over 0.2 eV (0.61 on average) were 25% off, and 100% had the right sign. So rev-vdW-DF2 missed our pass mark (0.2 eV and 25%, with differences under 50% off and 85% right in sign). Trends between faces are barely tested. No measured case had a halogen, a precursor or a large ligand, or was on Mo or a compound.", "A random 75 early fragments were searched again, about three times as hard and from another seed. In rev-vdW-DF2 that found a state over 0.1 eV lower (3% of a mean formation energy) in 6 of them, by at most 0.8 eV. The larger ones among them had had about 50 to 65 starts on PET-MAD, where later ones have 112."], "first_starts_that_became_something_else_on_PET-MAD": {"[CH]1[CH][CH]2[Si][CH]2[CH]1*": 16, "(Cp)* + Si*": 11, "[CH]1[CH][CH]2[CH]3[CH]1[Si]23*": 10, "[CH]1[CH]2[CH][CH]3[CH]1[Si]23*": 2, "others": 6}, "formation_energy_eV": {"reaction": "SiH4(g) + 5 CH4(g) → cyclo[CH(Si)CHCHCHCH]* + 9.5 H2(g)", "rev-vdW-DF2": 4.44, "r²SCAN+rVV10": 5.23, "optB88-vdW": 4.63, "RPBE": 6.56, "range": "2.12 eV, 41% of their mean size (0.79 eV without RPBE)", "signs": "agree"}, "in_rev-vdW-DF2": {"bonded": "Si to 1 Si and 3 Ti; C to 1 Ti (×2); C to 3 Ti; H to 1 Ti", "bonds_to_the_slab_Å": {"Si1–Si(s)": [2.33], "Si1–Ti(s)": [2.63, 2.66, 3.14], "C4–Ti(s)": [2.15], "C6–Ti(s)": [2.4, 2.45, 2.46], "H7–Ti(s)": [2.12], "C8–Ti(s)": [2.29]}, "own_bonds_Å": {"Si1–C2": 2.07, "C2–C4": 1.5, "C4–C6": 1.5, "C6–C8": 1.5, "C2–C10": 1.48, "C8–C10": 1.38}, "bader_charge_e": -1.07, "bader_charges_e": {"Si1": 0.18, "C2": -0.43, "C4": -0.27, "C6": -0.44, "C8": -0.21, "C10": -0.03}, "work_function_eV": {"clean": 4.54, "with_it": 4.14}, "d_band_centre_of_the_bonded_atoms_when_clean_eV": 1.0, "moment_of_the_cell_μB": {"clean": 2.07, "with_it": 2.86}, "largest_move_of_a_slab_atom_Å": 0.4, "wavenumbers_cm-1": "114 122 140 181 207 262 295 297 363 501 575 656 693 720 778 840 866 881 909 975 1005 1051 1069 1113 1208 1225 1303 1448 2639 2965 3018 3053 3101", "poses_and_their_eV_above_it_on_the_structures_mesh": [["Si to 1 Si and 3 Ti; C to 1 Ti (×2); C to 3 Ti; H to 1 Ti", 0.0], ["Si to 2 Si and 2 Ti; C to 1 Ti (×2); C to 2 Ti; C to 1 Si and 1 Ti", 0.0]], "structure_Å": "Si1 0.00 0.00 1.33; C2 0.43 -1.58 2.60; H3 -0.06 -1.28 3.55; C4 -0.01 -2.87 1.99; H5 -0.85 -3.41 2.45; C6 1.21 -3.64 1.58; H7 1.19 -4.73 1.87; C8 2.34 -2.88 2.19; H9 3.36 -3.26 2.31; C10 1.90 -1.68 2.69; H11 2.54 -0.90 3.11; Ti(s) -0.94 0.02 -1.16; Ti(s) 1.28 1.86 -0.02; Ti(s) -0.21 -2.76 -0.14; Si(s) 1.40 -0.73 -0.38; Ti(s) 1.28 -5.37 -0.16; Ti(s) 2.84 -2.77 -0.04"}, "doubts": ["Some of these results are doubtful; see the notes after them."], "notes_on_the_results": {"doubts": ["It has no spin in r²SCAN+rVV10, which would make the slab a stronger magnet. Its energy includes rev-vdW-DF2's change with spin less the clean slab's, of -0.02 eV.", "It had the program's warning on its electronic state: unconfirmed state.", "In DFT 3 of its 5 starts didn't stay whole, and the lowest of those became (Cp)* + Si*, so this minimum may be a high and short-lived one, whose energy is no guide to how strongly the face binds it."]}, "run_times": ["a search for a fragment's poses with the learned potential PET-MAD (101 atoms): 892 s on 16 vCPUs (Intel Xeon).", "relaxations with a learned potential, and not DFT (101 atoms): 21 s on one shared H100.", "rev-vdW-DF2 relaxation of a slab, 6 runs (90 to 101 atoms): 360 to 1,564 s each on 16 vCPUs (AMD EPYC, Intel Xeon).", "rev-vdW-DF2 single point on a slab, with a search for lower electronic states, 4 runs (90 to 101 atoms): 38 to 9,352 s each on 16 vCPUs (AMD EPYC, Intel Xeon).", "r²SCAN+rVV10 single point on a slab, with a search for lower electronic states, 2 runs (90 to 101 atoms): 334 to 405 s each on 16 vCPUs (Intel Xeon).", "optB88-vdW single point on a slab, with a search for lower electronic states (90 atoms): 889 s on 16 vCPUs (AMD EPYC).", "RPBE single point on a slab, with a search for lower electronic states (90 atoms): 1,175 s on 16 vCPUs (AMD EPYC).", "rev-vdW-DF2 single point on a slab, with a search for lower electronic states, 2 runs (101 atoms): 892 to 1,001 s each on 32 vCPUs (AMD EPYC).", "rev-vdW-DF2 force constants of an adsorbate by finite differences in the DFT code, 2 runs (101 atoms): 986 to 1,495 s each on 16 vCPUs (AMD EPYC).", "optB88-vdW single point on a slab, with a search for lower electronic states (101 atoms): 645 s on 32 vCPUs (AMD EPYC).", "RPBE single point on a slab, with a search for lower electronic states (101 atoms): 708 s on 32 vCPUs (AMD EPYC)."]}